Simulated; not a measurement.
{"formula": "CaMgGe2O6", "space_group": "C2/c", "property": "point defect", "of": {"defect": "F on O's site", "site": ["O", "8f", 0.1355, 0.2633, 0.6591]}, "method": {"name": "HSE06 supercell at one k-point, with the atoms held where r²SCAN left them after a search in PBEsol, and corrected for its size", "program": "VASP 6.6.1, with our DFT code for the band gap and the permittivities, and pydefect 0.10.1 for the correction", "known_error": "Twenty donors' levels were 0.13 eV from measured ones on average, but the eight deeper than 0.1 eV were 0.3 off and the worst 1.2."}, "notes": ["Only the nearest neighbours are listed, so longer bonds may be left out.", "The remaining notes are on the crystal's structure and ground state.", "The gap in r²SCAN is typically 20 to 30% too narrow, by our tests."], "caution": "Some of these results are doubtful; see the notes after them.", "values": {"host_band_gap_eV": 5.17, "stable_charges": [1, -1], "transition_levels": [{"charges": "+1/-1", "above_valence_band_eV": 4.14, "below_conduction_band_eV": 1.03}]}, "structure": {"cell": {"a": 10.124, "b": 8.95, "c": 5.432, "beta": 105.28}, "sites": [["Ca", "4e", 0, 0.1949, 0.25], ["Mg", "4e", 0, 0.5886, 0.25], ["Ge", "8f", 0.2156, 0.0991, 0.7727], ["O", "8f", 0.1081, 0.4089, 0.1333], ["O", "8f", 0.1355, 0.2633, 0.6591], ["O", "8f", 0.1411, 0.0286, 0.0144]], "relaxed_in": "r²SCAN", "starting_structure": "a calculated one from the Materials Cloud three-dimensional crystals database, as copied in the data set Massive Atomic Diversity"}, "ground_state": {"method": "r²SCAN", "program": "our DFT code", "energy_above_hull_meV_per_atom": 0, "magnetic_order": "none"}, "notes_on_the_results": {"notes": ["Charges from +1 to −1 were calculated, in a supercell of 80 atoms whose images lie 10.1 Å apart. There, at one mean-value k-point, away from Γ, VASP relaxed eleven defect structures with PBEsol, and then, with r²SCAN, the best at each charge that the defect held. A relaxation stops, often at its first step in the second functional, once it is predicted to gain under 4 meV more in the first or 8 meV in the second, and that gain is counted. One that runs out of steps may have up to 50 meV left. The size correction (after Kumagai and Oba) uses a static permittivity of 8.4 to 9.5 by axis. Of three sites it is on the one that is lowest at a charge of +1, by 0.52 and 1.04 eV in PBEsol. Its other charges were started only there, and on another site its levels may differ.", "VASP then ran HSE06 on three of the defect's structures and on the perfect cell, with the atoms held. Those are the states that were stable in r²SCAN or might become so, and the hybrid hasn't tested any other charge. The valence-band top is the perfect cell's highest level, moved by r²SCAN's step from its k-point to the true top, and the gap of 5.2 eV is HSE06's by our DFT code.", "As the Fermi level rises through the gap, the defect's charge goes from +1 to −1. (+1/−1) lies 4.14 eV above the valence-band top and 1.03 eV below the conduction-band bottom. It takes more than one electron at once (negative U), and there the charge 0 lies 0.24 eV higher.", "Counting from the valence-band top, the study from r²SCAN's energies, in the same gap, has (+1/−1) at 4.07 eV.", "At a charge of +1, it has 1 Ge at 1.84 Å, 1 Mg at 2.24 Å and 1 Ca at 2.53 Å, where O had 1 Ge at 1.71 Å, 1 Mg at 2.06 Å and 1 Ca at 2.36 Å. At a charge of −1, it has 1 Mg at 1.99 Å, 1 Ca at 2.20 Å and 1 Ge at 2.22 Å, where O had 1 Ge at 1.71 Å, 1 Mg at 2.06 Å and 1 Ca at 2.36 Å, and lies 0.6 Å off the site.", "HSE06 often makes so wide a gap too narrow, by a few tenths of an eV or, in the widest, by over 2 eV, so levels may lie further from one edge or both than is given, and one just inside the true gap may be missed."]}, "run_times": {"this_property": ["Our DFT code, r²SCAN single point (20 atoms, 48 k-points): 13 s on 4 vCPUs (AMD EPYC).", "Our DFT code, HSE06 single point with band energies (20 atoms, 30 k-points, bands at 1 k-point): 58 s on 16 vCPUs (AMD EPYC).", "Our DFT code, r²SCAN single point with band energies (20 atoms, 90 k-points, bands at 4 k-points): 18 s on 4 vCPUs (AMD EPYC).", "Our DFT code, r²SCAN DFPT Γ-point phonons, permittivity and Born charges with their ground state (20 atoms, 48 k-points, further k-points of its own for the field's response): 53 s on 16 vCPUs (Intel Xeon).", "pydefect, finite-size charge corrections, 12 runs: 2 to 3 s each on 4 vCPUs (AMD EPYC), summing to 25 s.", "Its runs, timed or not, include those on the perfect crystal, and the semilocal search for the defect's structures."]}}